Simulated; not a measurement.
{"reaction": "Ge(OEt)2 → Ge(OH)(OEt) + C2H4", "what": "Loss of an alkene from OEt in diethoxogermanium, in the gas", "ligands": {"OEt": "ethoxo", "OH": "hydroxo"}, "about": "Each species is calculated as one uncharged molecule in vacuum, in its lowest form found, whatever its form in a real solid, liquid or vapour. Molecules are chosen to fill series, and some have never been made.", "series": ["Loss of an alkene from OEt in M(OEt)2, in the gas", "Loss of an alkene from X in GeX2, in the gas"], "method": {"program": "The DFT code, in Gaussian basis sets, with all electrons and scalar relativity (X2C).", "structures": "Shapes, conformers and spins were searched with the learned potential OrbMol-v2. The lowest few of each spin were then relaxed in PBE0-D3(BJ), which also gave the harmonic vibrations. That used x2c-TZVPPall on C and H, and the energies' basis on other atoms.", "energies": "Single points on those structures, each with a search for lower electronic states, in x2c-TZVPPall (quadruple zeta from K on) with added diffuse functions, and with no counterpoise correction. Open shells are unrestricted, and so is a singlet where that lowers it. Each species has the spin that is lowest in ωB97M-V, which is the main method. ωB97M(2) is a double hybrid.", "CCSD(T)": "On restricted Hartree–Fock orbitals, in x2c-TZVPPall, plus MP2's change on going to x2c-QZVPPall with added diffuse functions. Hf to Hg instead have cc-pwCVTZ-PP and cc-pwCVQZ-PP, with core potentials. The valence is correlated, with any shells just under it, and the rest is frozen. It isn't extrapolated to a complete basis.", "thermal_terms": "An ideal gas at 1 bar, of rigid rotors with PBE0-D3(BJ)'s unscaled harmonic vibrations. The entropy of modes under about 100 cm⁻¹ is damped by Grimme's formula. Only one conformer counts, so entropies and free energies of floppy molecules are rough. All the methods share these terms, and the spin–orbit shift.", "charges_and_bond_orders": "Intrinsic charges and spin populations come from the DFT code's own form of intrinsic atomic orbitals, and bond orders are Wiberg–Mayer indices in similar orbitals.", "spin_orbit_coupling": "Only degenerate radicals' first-order lowering is counted, from their PBE0 orbitals, or for a free atom from the DFT code's built-in PBE atom."}, "check_against_measurements": "This kind of step is unchecked, as the check had no such case. On 16 measured enthalpies of reductive elimination (of H2, CH4, SiH4 or a halogen, mostly from groups 13 and 14), ωB97M-V is off by a mean of 11 kJ/mol (3.7%), and passes the marks that were set beforehand.", "check_of_the_search": "Of 139 random reactions that were searched again, with 2.5 times the effort and other random starts, 0 of 263 species and 2 of 32 saddles came out over 4 kJ/mol lower. The largest fall in a barrier was 41 kJ/mol (13%). The reaction enthalpies moved by a mean of 0.1 kJ/mol (0.04%). That leaves out 1 whose repeat hadn't ended.", "products_less_reactants": {"enthalpy_at_298_K_kJ_per_mol": {"ωB97M-V": 54.4, "PBE0-D3(BJ)": 67.1, "r²SCAN-D4": 61.7, "ωB97M(2)": 56.8, "CCSD(T)": 51.4}, "agreement": "The 5 values agree on its sign. They span 16 kJ/mol, or 29% of ωB97M-V's.", "its_parts_kJ_per_mol": {"ωB97M-V electronic energy": 66.3, "spin–orbit shift": 0.0, "PBE0-D3(BJ) zero-point energy": -14.9, "heating to 298 K": 3.0}, "PBE0-D3(BJ)_entropy_at_298_K_J_per_mol_K": 160, "ωB97M-V_Gibbs_energy_at_1_bar_kJ_per_mol": {"298 K": 7, "500 K": -27, "700 K": -62}, "D3(BJ)_dispersion's_part_of_PBE0's_value_kJ_per_mol": 9.2}, "barrier": {"path": "One step, in the reactant's spin, in which a hydrogen moves from the alkyl group's second carbon to the ligand's donor atom, whose bond to that group breaks. No other mechanism was searched, and one may be faster.", "search": "It's the lowest found in 40 tries with the learned potential OrbMol-v2, refined in PBE0-D3(BJ). Only the potential's own saddle, which lies close by, was followed downhill to both sides.", "check_against_measurements": "This kind of step is unchecked, as the check had no such case. A check on 9 measured activation energies (of β-hydride elimination from alkyls of B, Al and Ga, and of the decay of SiH4, Si2H6 and GeH4) missed its marks, as only 5 gave a saddle in PBE0. With ωB97M-V added for such saddles, 9 of the same cases give one, and ωB97M-V is off by a mean of 10 kJ/mol (6.3%), and most on Si2H6, whose saddle lies under its products. Its changes between like molecules are 83% off, and too few are clear for a verdict.", "from_the_separate_reactants_to_the_saddle_without_tunnelling": {"enthalpy_at_298_K_kJ_per_mol": {"ωB97M-V": 264.4, "PBE0-D3(BJ)": 259.2, "r²SCAN-D4": 244.7, "ωB97M(2)": 264.4, "CCSD(T)": 266.4}, "agreement": "The 5 values agree on its sign. They span 22 kJ/mol, or 8% of ωB97M-V's.", "its_parts_kJ_per_mol": {"ωB97M-V electronic energy": 286.0, "spin–orbit shift": 0.0, "PBE0-D3(BJ) zero-point energy": -22.1, "heating to 298 K": 0.4}, "PBE0-D3(BJ)_entropy_at_298_K_J_per_mol_K": 2, "ωB97M-V_Gibbs_energy_at_1_bar_kJ_per_mol": {"298 K": 264, "500 K": 263, "700 K": 262}, "D3(BJ)_dispersion's_part_of_PBE0's_value_kJ_per_mol": -1.8}, "saddle_in_PBE0-D3(BJ)": {"imaginary_wavenumber_cm⁻¹": 1852, "breaking": [{"bond": "C–H", "length_Å": 1.354, "order": 0.42}, {"bond": "O–C", "length_Å": 1.938, "order": 0.44}], "forming": [{"bond": "O–H", "length_Å": 1.303, "order": 0.35}], "moving_hydrogen's_intrinsic_charge_e": 0.35, "centre's_intrinsic_charge_e": 0.78, "atoms_Å": "Ge 0.000 0.000 0.000; C 0.764 -3.246 -1.506; C 0.373 -2.841 -0.101; O -0.479 -1.719 -0.108; H 1.389 -4.141 -1.492; H 1.320 -2.444 -1.997; H -0.125 -3.455 -2.103; H -0.167 -3.659 0.387; H 1.270 -2.642 0.496; C 4.169 0.262 0.021; C 3.508 -0.974 0.046; O 1.773 -0.118 0.142; H 4.668 0.600 0.921; H 4.574 0.615 -0.920; H 2.859 0.599 0.093; H 3.404 -1.534 0.966; H 3.315 -1.529 -0.863"}}, "rates": {"method": "Transition-state theory for this one path, with no tunnelling or recrossing. It's capped where the step or its reverse would outrun the collisions of hard spheres 5 Å across. It's the forward rate alone, in the high-pressure limit, so a small molecule at a reactor's pressure can be far slower, and a surface far faster. The rates aren't checked against measurements, and an error of 10 kJ/mol changes one 8-fold at 300 °C. The methods share their entropies, whose error can be tenfold too, and isn't in the spread.", "200 °C": {"log10_of_the_rate_per_s": {"ωB97M-V": -16.1, "PBE0-D3(BJ)": -15.5, "r²SCAN-D4": -13.9, "ωB97M(2)": -16.0, "CCSD(T)": -16.3}, "spread_across_methods_in_powers_of_ten": 2.4, "in_ωB97M-V": {"set_by": "the saddle", "ΔH_kJ_per_mol": 265, "log10_of_the_prefactor_of_exp(−ΔH/RT)_per_s": 13.3}}, "300 °C": {"log10_of_the_rate_per_s": {"ωB97M-V": -10.9, "PBE0-D3(BJ)": -10.4, "r²SCAN-D4": -9.1, "ωB97M(2)": -10.9, "CCSD(T)": -11.0}, "spread_across_methods_in_powers_of_ten": 2.0, "in_ωB97M-V": {"set_by": "the saddle", "ΔH_kJ_per_mol": 266, "log10_of_the_prefactor_of_exp(−ΔH/RT)_per_s": 13.4}}, "400 °C": {"log10_of_the_rate_per_s": {"ωB97M-V": -7.2, "PBE0-D3(BJ)": -6.8, "r²SCAN-D4": -5.7, "ωB97M(2)": -7.2, "CCSD(T)": -7.3}, "spread_across_methods_in_powers_of_ten": 1.7, "in_ωB97M-V": {"set_by": "the saddle", "ΔH_kJ_per_mol": 266, "log10_of_the_prefactor_of_exp(−ΔH/RT)_per_s": 13.5}}}, "species": [{"species": "Ge(OEt)2", "name": "diethoxogermanium", "formula": "C4H10GeO2", "spin": "singlet", "spins_tried": ["singlet", "triplet"], "starts_relaxed": {"by the learned potential": 38, "by DFT, until clearly higher": 6}, "in_PBE0-D3(BJ)": {"bonds_to_the_centre": [{"ligand": "OEt", "count": 1, "distances_Å": {"Ge–O": 1.794}, "bond_order": 0.9, "relaxed_force_constant_N_per_m": 332, "ligand's_intrinsic_charge_e": -0.42}, {"ligand": "OEt", "count": 1, "distances_Å": {"Ge–O": 1.769}, "bond_order": 0.97, "relaxed_force_constant_N_per_m": 366, "ligand's_intrinsic_charge_e": -0.39}], "angles_degrees": {"O–Ge–O": [98]}, "centre's_charge_e": {"intrinsic": 0.81, "Bader": 1.27}, "dipole_moment_D": 1.47, "highest_filled_level_eV": -7.41, "orbital_gap_eV": 5.9, "zero_point_energy_kJ_per_mol": 369.3, "entropy_at_298_K_J_per_mol_K": 414, "strongest_harmonic_infrared_bands_[cm⁻¹,km/mol]": [[603, 123], [1095, 153], [1126, 147], [1136, 91], [3044, 125]], "atoms_Å": "Ge 0.000 0.000 0.000; C -2.214 -3.106 0.056; C -1.806 -1.929 0.912; O -0.453 -1.594 0.686; H -1.565 -3.961 0.254; H -3.245 -3.397 0.267; H -2.137 -2.858 -1.004; H -2.466 -1.072 0.708; H -1.925 -2.174 1.972; C 2.576 -2.399 -0.752; C 2.458 -1.403 0.379; O 1.752 -0.243 -0.028; H 1.589 -2.765 -1.042; H 3.179 -3.256 -0.442; H 3.049 -1.940 -1.621; H 1.964 -1.868 1.237; H 3.450 -1.071 0.698"}}, {"species": "Ge(OH)(OEt)", "name": "ethoxo(hydroxo)germanium", "formula": "C2H6GeO2", "spin": "singlet", "spins_tried": ["singlet", "triplet"], "starts_relaxed": {"by the learned potential": 38, "by DFT, until clearly higher": 5}, "in_PBE0-D3(BJ)": {"bonds_to_the_centre": [{"ligand": "OH", "count": 1, "distances_Å": {"Ge–O": 1.775}, "bond_order": 0.97, "relaxed_force_constant_N_per_m": 372, "ligand's_intrinsic_charge_e": -0.42}, {"ligand": "OEt", "count": 1, "distances_Å": {"Ge–O": 1.791}, "bond_order": 0.9, "relaxed_force_constant_N_per_m": 344, "ligand's_intrinsic_charge_e": -0.42}], "angles_degrees": {"O–Ge–O": [95]}, "centre's_charge_e": {"intrinsic": 0.84, "Bader": 1.28}, "dipole_moment_D": 2.0, "highest_filled_level_eV": -7.56, "orbital_gap_eV": 5.95, "zero_point_energy_kJ_per_mol": 220.3, "entropy_at_298_K_J_per_mol_K": 356, "strongest_harmonic_infrared_bands_[cm⁻¹,km/mol]": [[493, 113], [626, 100], [694, 135], [849, 112], [1132, 124]], "atoms_Å": "Ge 0.000 0.000 0.000; O -0.452 -1.643 -0.494; H -0.004 -1.912 -1.303; C 1.465 2.163 -2.827; C 1.818 1.508 -1.512; O 1.129 0.284 -1.361; H 2.035 3.084 -2.962; H 1.690 1.492 -3.657; H 0.401 2.407 -2.865; H 2.893 1.302 -1.471; H 1.593 2.192 -0.680"}}, {"species": "C2H4", "name": "ethylene", "formula": "C2H4", "smiles": "C=C", "spin": "singlet"}], "run_times": ["search over shapes, conformers and spins, with the learned potential OrbMol-v2, 3 runs (6 to 17 atoms): 14 to 93 s each on 4 vCPUs (AMD EPYC).", "PBE0-D3(BJ) relaxations and vibrations, in the DFT code (17 atoms): 242 s on 8 vCPUs (AMD EPYC).", "single points in four functionals, with PBE0's charges and bond orders, in the DFT code, 2 runs (17 atoms): 94 to 132 s each on 8 vCPUs (AMD EPYC).", "PBE0-D3(BJ) relaxations and vibrations, in the DFT code, 2 runs (6 to 11 atoms): 10 to 233 s each on 4 vCPUs (AMD EPYC).", "single points in four functionals, with PBE0's charges and bond orders, in the DFT code, 2 runs (6 to 11 atoms): 17 to 97 s each on 4 vCPUs (AMD EPYC).", "CCSD(T) in a triple-zeta basis, and MP2 in a quadruple-zeta one, in the DFT code, 3 runs (11 to 17 atoms): 43 to 279 s each on 16 vCPUs (AMD EPYC).", "CCSD(T) in a triple-zeta basis, and MP2 in a quadruple-zeta one, in the DFT code (6 atoms): 5 s on 4 vCPUs (AMD EPYC).", "search for the saddle point, with the learned potential OrbMol-v2 (17 atoms): 425 s on 4 vCPUs (AMD EPYC).", "PBE0-D3(BJ) saddle search and vibrations, in the DFT code (17 atoms): 115 s on 8 vCPUs (AMD EPYC)."]}